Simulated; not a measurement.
{"formula": "CaOsO3", "space_group": "Pnma", "property": "orbital make-up of the electronic states", "method": {"name": "r²SCAN, with Löwdin's projections of the states", "program": "our DFT code", "known_error": "In our tests on 61 crystals, our DFT code and VASP agreed within 0.05 eV on a centre and 1 point on a share nine times in ten, but another choice of orbitals often changes a share by 10 to 60% of itself, and typically moves a centre by 0.1 eV, or by 0.3 for an early metal's d and 0.7 for a metal's p."}, "notes": ["Our DFT code projects the states on free atoms' orbitals, made orthogonal by Löwdin's method, and our own script averages over energy, so counts and shares are approximate.", "A shell's centre is the mean energy of the middle 80% of its filled states, over all its element's atoms, and its marks are the means around their 10% and 90% points. Its count includes its share of the bonds, so a formally empty shell has one too.", "What a shell has below the lowest energy that is counted, as in the 2s bands of N, O and F, is left out, so its count can be short.", "Energies are from the Fermi level, and states are counted down to −12 eV. A shell may have gaps between its marks, so its centre is a mean and needn't be a level. Weight in a distant band can pull a mark far out, and the centre too.", "Densities of states are of both spins, and are converged to about 5%, except beside narrow peaks and in dips. Those at the Fermi level are averaged over about 0.1 eV, so beside a steep edge they take in its tail.", "The rest of the states lies in shells that aren't named, such as most elements' outer s, or in no orbital, as between the atoms. Most metals' empty p shells aren't projected on, so their neighbours' counts and shares take in part of that weight.", "The empty d shell of Ca is projected on for the shares, and not for the counts.", "The d shell of Ca is wide enough to take in part of the neighbours' states, so its weight at the Fermi level can be too high.", "These states are calculated without spin–orbit coupling, which would split Os 5d.", "The remaining notes are on the crystal's structure and ground state.", "Without a U, r²SCAN can turn an insulating oxide or halide with moments into a metal.", "The magnetic orders were compared without spin–orbit coupling, which is strong on Os, and can change which is lowest.", "r²SCAN can give a metal moments that are too large, or that the real one lacks, and can choose the wrong order."], "caution": "The crystal's structure or ground state is in some doubt; see the notes after the results.", "values": {"filled_shells": {"Os 5d": {"electrons_per_atom": 5.7, "centre_eV": -4.02, "lower_mark_eV": -7.9, "upper_mark_eV": -0.4}, "O 2p": {"electrons_per_atom": 5.1, "centre_eV": -5.19, "lower_mark_eV": -7.8, "upper_mark_eV": -2.6}}, "states_at_the_fermi_level_per_eV_per_atom": 0.3, "mean_states_per_eV_per_atom_in_ranges_from_the_fermi_level": {"−1.5 to 0 eV": 0.43, "−0.3 to 0 eV": 0.42, "0 to 0.3 eV": 0.18, "0 to 1.5 eV": 0.27}, "shares_at_the_fermi_level_percent": {"Os 5d": 68, "O 2p": 28, "Ca 3d": 2, "the rest": 3}, "states_at_the_fermi_level_per_eV_per_atom_of_its_element": {"Ca 3d": 0.032, "Os 5d": 1.01, "O 2p": 0.14}}, "structure": {"cell": {"a": 5.614, "b": 7.669, "c": 5.335}, "sites": [["Ca", "4c", 0.0631, 0.25, 0.48], ["Os", "4a", 0, 0, 0], ["O", "4c", 0.4694, 0.25, 0.6032], ["O", "8d", 0.201, 0.5488, 0.6945]], "relaxed_in": "r²SCAN", "starting_structure": "a calculated one from the Open Quantum Materials Database"}, "ground_state": {"method": "r²SCAN", "program": "our DFT code", "energy_above_hull_meV_per_atom": 86, "magnetic_order": "antiferromagnetic", "kind_of_order_is_decided_in_this_method": false}, "notes_on_the_results": {"notes": ["Within 1.5 eV of the Fermi level the density of states, per eV and atom and averaged over about 0.1 eV, is highest (0.53) at −0.70 eV. It stays above half of that from −1.53 to +0.03 eV, which reaches beyond those 1.5 eV. Within 1.5 eV of the Fermi level it is lowest (0.008) at the upper end of that range.", "The remaining notes are on the crystal's structure and ground state.", "Another structure of this formula, one from OQMD in space group C2/m, lies 19 meV per atom below the crystal.", "The magnetic order is undecided, since the lowest states are too close to rank with confidence.", "By the formula's charges, its Os has four 5d electrons, and in an octahedron spin–orbit coupling usually leaves such an ion with no moment (J = 0). So the real crystal may well have no moments on Os, and no order of them. In our tests K₂OsBr₆ and Ba₂YIrO₆ kept their moments even with the coupling, though both are really non-magnetic (Warzanowski et al., doi:10.1103/PhysRevB.108.125120, 2023; and Hammerath et al., arXiv:1707.06027, 2017)."]}, "run_times": {"this_property": ["Our DFT code, r²SCAN single point with density of states, 2 runs (40 atoms, 147 k-points, 720-point k-mesh for the density of states, spin-polarised): 6.2 to 7.2 min each on 16 vCPUs (AMD EPYC).", "Of these, the runs added for the analysis of the shells (methods run: r²SCAN) used 99 vCPU-minutes.", "Of these, the runs added for the analysis of the Fermi level (methods run: r²SCAN) used 1.9 vCPU-hours.", "A calculation may also rest on runs that weren't added for it."]}}